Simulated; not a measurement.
{"formula": "NaNbS2", "space_group": "P6_3/mmc", "property": "lattice thermal conductivity", "of": {"temperature_K": 600}, "method": {"name": "the phonons' Boltzmann equation with three-phonon, four-phonon and isotope scattering, and wave-like tunnelling between branches, on forces from r²SCAN", "program": "The DFT code, phono3py 4.13 and FourPhonon 1.3, with our own scripts for the force constants", "known_error": "In our test of r²SCAN near 300 K on 44 crystals that are bonded in three dimensions, it lay typically 13% above single crystals' measured values and 50% above polycrystals', and one in ten was off by a factor of 2."}, "notes": ["The conductivity is a mean over directions, for the perfect lattice as it is at 0 K, whether or not that survives to this temperature.", "The force constants were fitted to the forces in 78 randomly displaced supercells, with Born charges found by perturbation theory with r²SCAN.", "The strongest bonds set the cubic forces' share, which says little of a loosely held atom.", "The carriers' medians are weighted by the heat that each mode carries, and that of the free path needn't be the product of the other two. These medians follow whichever modes still carry the heat, so more scattering can raise them.", "The carriers' speed along a direction is only its part that way, and the figures that name no direction are of the mean.", "Branches are counted from the lowest at each wavevector.", "The phonons' mesh has 1,445 wavevectors, and a listed mode's share of the heat is that of all its equivalent wavevectors together. The modes nearest Γ also stand for the longer waves that the mesh misses, so their shares, and those of the lowest frequencies, depend on the mesh.", "Tunnelling between branches is in the conductivity, and is left out of the shares of the heat and of the medians.", "Wavevectors q are in the reciprocal axes of the conventional cell."], "values": {"conductivity_W_per_m_K": 6.4, "conductivity_by_axis_W_per_m_K": {"a": 8.5, "b": 8.5, "c": 2.2}, "isotopically_pure_conductivity_W_per_m_K": 6.4, "conductivity_in_100_nm_grains_W_per_m_K": 4.9, "conductivity_by_axis_within_one_100_nm_grain_W_per_m_K": {"a": 6.5, "b": 6.5, "c": 1.7}, "frequency_below_which_heat_is_carried_in_100_nm_grains_cm-1": {"50%": 111, "90%": 182}, "percent_of_heat_by_the_lowest_three_branches_in_100_nm_grains": 51, "lattice_thermal_diffusivity_mm2_per_s": 2.9, "isochoric_heat_capacity_MJ_per_m3_K": 2.24, "heat_carriers": {"median_free_path_nm": 16, "median_speed_km_per_s": 3.2, "median_lifetime_ps": 5.0, "percent_of_heat_capacity_that_carries_half_the_heat": 2.7}, "heat_carriers_along_the_best_direction": {"median_speed_km_per_s": 2.8, "median_lifetime_ps": 4.9, "percent_of_heat_capacity_that_carries_half_the_heat": 1.8}, "heat_carriers_along_the_worst_direction": {"median_speed_km_per_s": 1.7, "median_lifetime_ps": 6.2, "percent_of_heat_capacity_that_carries_half_the_heat": 0.54}, "frequency_below_which_heat_is_carried_cm-1": {"50%": 102, "90%": 169}, "percent_of_heat_by_frequency_cm-1": {"0 to 25": 4, "25 to 50": 16, "50 to 75": 11, "75 to 100": 18, "100 to 125": 19, "125 to 150": 13, "150 to 175": 9, "175 to 200": 3, "200 to 225": 1, "over 225": 5}, "percent_of_heat_by_branch": {"1": 14, "2": 23, "3": 19, "4": 14, "5": 12, "6": 7, "7 to 24": 12}, "modes_that_carry_the_most_heat": [{"branch": 3, "at": "q = (1/17, 0, 0)", "equivalent_wavevectors": 6, "frequency_cm-1": 43, "speed_km_per_s": 6.3, "lifetime_ps": 47, "percent_of_heat": 7.2}, {"branch": 2, "at": "q = (1/17, 0, 0)", "equivalent_wavevectors": 6, "frequency_cm-1": 25, "speed_km_per_s": 3.7, "lifetime_ps": 65, "percent_of_heat": 3.4}, {"branch": 3, "at": "q = (1/17, 0, 1/5)", "equivalent_wavevectors": 12, "frequency_cm-1": 48, "speed_km_per_s": 5.9, "lifetime_ps": 8.3, "percent_of_heat": 1.8}, {"branch": 5, "at": "q = (2/17, 0, 1/5)", "equivalent_wavevectors": 12, "frequency_cm-1": 86, "speed_km_per_s": 5.7, "lifetime_ps": 11, "percent_of_heat": 1.7}, {"branch": 5, "at": "q = (2/17, 1/17, 1/5)", "equivalent_wavevectors": 24, "frequency_cm-1": 109, "speed_km_per_s": 5.1, "lifetime_ps": 6.9, "percent_of_heat": 1.6}, {"branch": 4, "at": "q = (2/17, 0, 0)", "equivalent_wavevectors": 6, "frequency_cm-1": 83, "speed_km_per_s": 5.9, "lifetime_ps": 18, "percent_of_heat": 1.5}, {"branch": 4, "at": "q = (1/17, 1/17, 1/5)", "equivalent_wavevectors": 12, "frequency_cm-1": 76, "speed_km_per_s": 5.7, "lifetime_ps": 9.2, "percent_of_heat": 1.4}, {"branch": 2, "at": "q = (2/17, 1/17, 1/5)", "equivalent_wavevectors": 24, "frequency_cm-1": 67, "speed_km_per_s": 3.6, "lifetime_ps": 12, "percent_of_heat": 1.3}], "heat_capacity_weighted_anharmonic_linewidth_percent_of_frequency": 1.9, "cubic_forces_at_classical_thermal_displacements_percent_of_harmonic": 21, "four_phonon_percent_of_heat_carrying_phonons_scattering": 13, "tunnelling_percent_of_conductivity": 2}, "structure": {"cell": {"a": 3.416, "c": 14.148}, "sites": [["Na", "2a", 0, 0, 0], ["Nb", "2b", 0, 0, 0.25], ["S", "4f", "1/3", "2/3", 0.1402]], "relaxed_in": "r²SCAN", "starting_structure": "a measured one from the Crystallography Open Database"}, "ground_state": {"method": "r²SCAN", "program": "dft", "energy_above_hull_meV_per_atom": 0, "magnetic_order": "none"}, "notes_on_the_results": {"notes": ["The conductivity would be 18% higher without four-phonon scattering, and 2% lower in the relaxation-time approximation.", "Our own correction for the longest sound waves, which phono3py's mesh samples poorly, gives 8% of the conductivity.", "The grains' walls are taken to scatter every phonon. The conductivity in grains includes 0.16 W/(m K) of tunnelling, which was calculated again with the walls' scattering added to the modes' widths. The values by axis within one grain include tunnelling.", "By the fitted force constants, the lowest optical mode at Γ is 55 cm⁻¹, moving the atoms mostly perpendicular to c, with 62% of its kinetic energy on Nb and 38% on S; and the lowest mode of the waves that double the cell, at A, is 37 cm⁻¹, moving the atoms mostly perpendicular to c, with 55% of its kinetic energy on Nb and 36% on S. Under 40 cm⁻¹ the fit can be off by tens of cm⁻¹, and can hide a weak instability. A mode can be low because its atoms are heavy, so these shares needn't show which atom is held most loosely.", "A separate calculation of its harmonic spectrum, by frozen waves, found no imaginary mode at its own wavevectors.", "The remaining notes are on the crystal's structure and ground state.", "At its size, the gap in r²SCAN is typically 20 to 40% too narrow, by our tests, and can be under half the real one."]}, "run_times": {"this_property": ["Drawing of randomly displaced supercells: 1 s on 4 vCPUs (AMD EPYC).", "r²SCAN single point, 60 runs: from 7 s (40 atoms, 12 k-points) to 16 s (40 atoms, 20 k-points) on 16 vCPUs (AMD EPYC), summing to 10 min.", "r²SCAN single point, 22 runs: from 12 s (24 atoms, 18 k-points) to 22 s (32 atoms, 15 k-points) on 4 vCPUs (AMD EPYC), summing to 5.9 min.", "r²SCAN DFPT permittivity and Born charges with their ground state (8 atoms, 128 k-points, further k-points of its own for the field's response): 25 s on 4 vCPUs (AMD EPYC).", "phono3py and FourPhonon, phonon Boltzmann transport with three-phonon scattering and randomly sampled four-phonon processes, after a fit of force constants to given forces (8 atoms, 1,445 three-phonon q-points): 4.4 min on 16 vCPUs (Intel Xeon).", "Together these used 4.4 vCPU-hours."]}}